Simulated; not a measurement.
{"formula": "W4Mo3", "space_group": "I4/mmm", "property": "optical response and colour of a metal", "method": {"name": "r²SCAN", "program": "dft", "known_error": "In our tests on 21 metals, its reflectance near 633 nm missed the measured one by 4 percentage points in the median, but by 19 to 28 in copper, TiN and AuAl₂, and in an earlier test by 38 in VN."}, "notes": ["The spectrum is that of independent particles, without local fields or spin–orbit coupling. The free electrons' damping isn't calculated, but taken as 0.1 eV. The transitions between bands are smeared by 0.1 eV, and their lifetimes, which would smooth peaks and dips, are left out.", "A reflectance is a flat surface's at normal incidence, and the colour is that of its mirror reflection in daylight. They and ε are means over polarisations. The film is free-standing and has that mean ε, and the sunlight is AM1.5G. The sphere is far smaller than the wavelength, and a value for a range is a mean over photon energy.", "The lowest plasmon is taken as the first energy at which ε₁ rises through zero with an ε₂ under 2, or under 5 if that zero is sharp. The strongest peak of energy loss can lie far higher. Over 8 eV ε₁ often grazes zero, so the plasmon can be many eV wide, and another zero could have counted. Its energy hasn't been tested against measurement."], "values": {"unscreened_plasma_energy_of_free_electrons_eV": 7.39, "polarisation_of_plasmon_and_onset": "none, as they are those of the mean ε", "lowest_plasmon_eV": 10.65, "interband_onset_eV": null, "reflectance_percent": {"450 nm": 54, "550 nm": 57, "633 nm": 58, "650 nm": 57}, "permittivity_at_633_nm": {"ε1": 5.1, "ε2": 30}, "interband_ε2": {"0.5 eV": 27, "0.75 eV": 25, "1 eV": 21, "1.25 eV": 18, "1.5 eV": 19, "2 eV": 29, "3 eV": 25, "5 eV": 25}, "colour_CIELAB": {"L*": 80, "a*": 0, "b*": 2, "C*": 2}, "sunlight_absorbed_by_an_opaque_piece_percent": 36, "daylight_through_a_10_nm_film_percent": 16, "width_of_hyperbolic_range_eV": 0.0, "absorption_of_a_small_sphere_in_water_um2_per_um3": {"400 to 700 nm": 9.5, "700 to 1350 nm": 5.2}, "mean_interband_ε2_from_800_to_2500_nm": 21}, "structure": {"cell": {"a": 3.161, "c": 22.149}, "sites": [["W", "4e", 0, 0, 0.1431], ["W", "4e", 0, 0, 0.4286], ["Mo", "2a", 0, 0, 0], ["Mo", "4e", 0, 0, 0.2856]], "relaxed_in": "r²SCAN", "starting_structure": "a calculated one from the Alexandria database"}, "ground_state": {"method": "r²SCAN", "program": "dft", "energy_above_hull_meV_per_atom": 6, "magnetic_order": "none"}, "notes_on_the_results": {"notes": ["The mean ε₁ first rises through zero at 1.50 eV, but with an ε₂ of 21 that is too damped to count as a plasmon. The lowest zero that is sharp, or has little loss, is the plasmon at 10.65 eV.", "Up to 8 eV, the mean ε₂ of the transitions between bands has local peaks of 29 at 2.0 eV and 25 at 5.0 eV. It is already over 1 at 0.3 eV, the lowest energy that is looked at, so no onset is given. A clear window, in which it stays under 1 just above the plasmon, is looked for only where the plasmon lies under 5 eV.", "Between 0.5 and 5 eV, a small sphere of it in water absorbs with its most prominent peak at 1.45 eV, where its cross-section for each volume is 7.5 μm² per μm³ and ε is −2.1 + 20i. By 5 eV that cross-section has risen further, to 21. The sphere's plasmon needs ε₁ near −3.5 and a small ε₂.", "From 3.42 eV to 3.58 eV, ε₁ is negative for one polarisation and positive for another, and that is the widest of several such stretches. But to count as hyperbolic it has to be larger in size than ε₂ in both, and no such range is 0.05 eV wide. Within that stretch it comes nearest at 3.52 eV, where ε is 0.55 + 20i across c and −0.50 + 20i along c."]}, "run_times": {"this_property": ["r²SCAN single point with independent-particle optics (7 atoms, 512 k-points, 69 empty bands): 16 min on 4 vCPUs (AMD EPYC)."]}}